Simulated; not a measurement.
{"formula": "SrCaZnP2", "space_group": "Cmc2_1", "property": "phonon spectrum", "method": {"name": "harmonic phonons by finite displacements in r²SCAN", "program": "The DFT code for the forces and phonopy 4.13 for the interpolation, with our own scripts for the force constants and sums", "known_error": "In our tests of r²SCAN on insulators without moments, the highest optical frequency at Γ, without any longitudinal shift, was typically 1.3% from the measured one (91 crystals) and the entropy at 298 K 1.2% (62), with nine in ten within about 6 and 4%, but one soft polar mode was 30% too low."}, "notes": ["The force constants are from frozen waves at 6 distinct wavevectors, on a superlattice that is at least 8 Å across.", "The LO–TO splitting is from Born charges and ε∞ found by perturbation theory with r²SCAN.", "The optical frequencies at Γ are without the shift of the longitudinal modes.", "On a superlattice under 10 Å across the displacements may be off by 5% or more, since it has few of the long waves on which they rest.", "The sums over the modes are given whether or not the crystal survives to each temperature, and leave out anharmonicity and thermal expansion.", "An instability between the calculated wavevectors could be missed, as could a weak one to a uniform strain.", "The Debye temperature is that of a Debye spectrum with the same mean frequency, and can lie far from the usual one, which rests on the sound waves.", "The dispersion's lines are in the reciprocal axes of the conventional cell, and run from Γ up to the wave that doubles the primitive cell. A point with * is interpolated, which is least sure for the lowest branches, and can make a real mode imaginary. At ζ = 0 the longitudinal modes have their shift for that direction. On a superlattice under 10 Å across, a low mode with * can be off by half or more, as one was in our test of HfVGe.", "Wavevectors q are in the reciprocal axes of the conventional cell. After ≡ comes the shortest equivalent one.", "The remaining notes are on the crystal's structure and ground state.", "The gap in r²SCAN is typically 20 to 30% too narrow, by our tests."], "structure": {"cell": {"a": 4.147, "b": 16.181, "c": 6.949}, "sites": [["Sr", "4a", 0, 0.203, 0], ["Ca", "4a", 0, 0.028, 0.3146], ["Zn", "4a", 0, 0.4083, 0.1597], ["P", "4a", 0, 0.1625, 0.5717], ["P", "4a", 0, 0.4419, 0.5216]], "relaxed_in": "r²SCAN", "starting_structure": "a calculated one from the Open Quantum Materials Database"}, "values": {"has_imaginary_modes": false, "highest_frequency_cm-1": 334, "optical_frequencies_at_gamma_cm-1": [87, 91, 96, 98, 105, 117, 123, 124, 143, 151, 161, 170, 175, 185, 212, 221, 234, 240, 249, 251, 258, 265, 269, 272, 277, 290, 299], "highest_longitudinal_frequency_at_gamma_cm-1": 334, "frequencies_at_zone_boundary_cm-1": {"q = (1, 0, 1/2) ≡ (0, 1, 1/2)": [47, 47, 80, 80, 89, 89, 108, 108, 116, 116, 137, 137, 168, 168, 169, 169, 188, 188, 223, 223, 250, 250, 265, 265, 269, 269, 284, 284, 305, 305], "q = (0, 0, 1/2)": [52, 52, 70, 70, 74, 74, 104, 104, 115, 115, 144, 144, 167, 167, 169, 169, 189, 189, 228, 228, 250, 250, 260, 260, 269, 269, 286, 286, 303, 303], "q = (1, 0, 0) ≡ (0, 1, 0)": [53, 65, 67, 71, 89, 94, 94, 105, 110, 118, 128, 134, 151, 163, 171, 174, 184, 224, 225, 233, 249, 254, 256, 258, 268, 273, 274, 279, 310, 312], "q = (1/2, 1/2, 1/2)": [61, 61, 93, 93, 111, 111, 113, 113, 121, 121, 141, 141, 182, 182, 202, 202, 206, 206, 223, 223, 233, 233, 259, 259, 275, 275, 290, 290, 300, 300], "q = (1/2, 1/2, 0)": [87, 89, 96, 99, 103, 105, 112, 118, 119, 126, 135, 147, 169, 179, 184, 190, 209, 213, 218, 221, 226, 229, 251, 273, 274, 278, 292, 294, 300, 307]}, "dispersion_cm-1": {"(ζ, 0, 0)": {"ζ = 0": [0, 0, 0, 87, 91, 96, 98, 106, 117, 123, 124, 143, 151, 161, 170, 175, 185, 212, 221, 234, 240, 249, 251, 265, 269, 272, 277, 290, 299, 334], "ζ = 1/2*": [86, 91, 96, 102, 103, 105, 106, 118, 123, 125, 141, 142, 169, 179, 184, 190, 209, 213, 218, 221, 227, 229, 251, 273, 274, 277, 291, 294, 301, 307], "ζ = 1": [53, 65, 67, 71, 89, 94, 94, 105, 110, 118, 128, 134, 151, 163, 171, 174, 184, 224, 225, 233, 249, 254, 256, 258, 268, 273, 274, 279, 310, 312]}, "(0, ζ, 0)": {"ζ = 0": [0, 0, 0, 87, 91, 96, 98, 105, 117, 123, 124, 143, 157, 161, 170, 182, 185, 221, 229, 234, 240, 251, 251, 258, 269, 272, 277, 289, 299, 316], "ζ = 1/2*": [31, 37, 53, 79, 91, 95, 98, 102, 113, 121, 126, 148, 152, 162, 164, 180, 185, 221, 229, 233, 245, 252, 253, 258, 269, 272, 276, 283, 304, 315], "ζ = 1": [53, 65, 67, 71, 89, 94, 94, 105, 110, 118, 128, 134, 151, 163, 171, 174, 184, 224, 225, 233, 249, 254, 256, 258, 268, 273, 274, 279, 310, 312]}, "(0, 0, ζ)": {"ζ = 0": [0, 0, 0, 88, 91, 96, 99, 105, 117, 123, 128, 144, 151, 161, 170, 175, 185, 212, 234, 238, 243, 249, 258, 265, 269, 272, 277, 290, 292, 311], "ζ = 1/4*": [34, 40, 43, 84, 85, 87, 94, 108, 112, 121, 134, 147, 149, 163, 177, 178, 180, 209, 232, 232, 240, 251, 257, 266, 269, 271, 281, 290, 294, 309], "ζ = 1/2": [52, 52, 70, 70, 74, 74, 104, 104, 115, 115, 144, 144, 167, 167, 169, 169, 189, 189, 228, 228, 250, 250, 260, 260, 269, 269, 286, 286, 303, 303]}}, "density_of_states": {"bin_width_cm-1": 20, "percent_of_modes": [0, 1, 3, 4, 9, 12, 9, 4, 8, 6, 6, 8, 8, 11, 8, 4, 0]}, "mean_frequency_cm-1": 184, "mean_frequency_by_element_cm-1": {"Sr": 111, "Ca": 196, "Zn": 134, "P": 239}, "debye_temperature_of_the_mean_frequency_K": 352, "widest_gap_cm-1": 0, "zero_point_energy_meV_per_atom": 34.2, "vibrational_free_energy_meV_per_atom": {"50 K": 34, "100 K": 30, "200 K": 13, "298 K": -15, "600 K": -142, "1000 K": -371}, "vibrational_entropy_J_per_K_mol_atoms": {"50 K": 2.9, "100 K": 10.0, "200 K": 22.7, "298 K": 31.6, "600 K": 48.3, "1000 K": 60.9}, "isochoric_heat_capacity_J_per_K_mol_atoms": {"50 K": 6.2, "100 K": 14.6, "200 K": 21.3, "298 K": 23.2, "600 K": 24.5, "1000 K": 24.8}, "isochoric_specific_heat_at_298_K_J_per_g_K": 0.454, "mean_on_site_force_constant_N_per_m": {"Sr": 73, "Ca": 99, "Zn": 81, "P": 110}, "rms_displacement_along_one_axis_at_298_K_Å": {"Sr": 0.104, "Ca": 0.093, "Zn": 0.101, "P": 0.089}, "rms_displacement_along_one_axis_at_0_K_Å": {"Sr": 0.045, "Ca": 0.05, "Zn": 0.048, "P": 0.051}, "rms_displacement_by_axis_at_298_K_Å": {"Sr": {"a": 0.092, "b": 0.093, "c": 0.125}, "Ca": {"a": 0.089, "b": 0.103, "c": 0.085}, "Zn": {"a": 0.087, "b": 0.101, "c": 0.115}, "P": {"a": 0.08, "b": 0.087, "c": 0.1}}}, "ground_state": {"method": "r²SCAN", "program": "dft", "energy_above_hull_meV_per_atom": 0, "magnetic_order": "none"}, "notes_on_the_results": {"notes": ["The zone's boundary is listed only where a wave doubles the cell. The softest mode there has 56% of its kinetic energy on Sr, 21% on Zn and 16% on P. Sr moves furthest.", "The spectrum has no gap wider than 6 cm⁻¹."]}, "run_times": {"this_property": ["r²SCAN single point, 21 runs (10 atoms, 128 k-points): 19 to 43 s each on 4 vCPUs (AMD EPYC), summing to 12 min.", "r²SCAN single point, 60 runs (20 atoms, 64 k-points): 13 to 36 s each on 16 vCPUs, summing to 23 min.", "r²SCAN DFPT permittivity and Born charges with their ground state (10 atoms, 135 k-points, 288-point k-mesh for the density and further k-points of its own for the field's response): 59 s on 16 vCPUs (AMD EPYC).", "phonopy, phonon spectrum and thermal properties from given force constants (10 atoms): 3 s on 4 vCPUs (Intel Xeon).", "phonopy, phonon density of states from given force constants (10 atoms): 2 s on 4 vCPUs (Intel Xeon).", "phonopy, phonon dispersion from given force constants (10 atoms): 1 s on 4 vCPUs (Intel Xeon).", "Together these used 7.1 vCPU-hours."]}}